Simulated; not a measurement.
{"formula": "InGaO3", "space_group": "P6_3/mmc", "property": "relaxed structure and ground state", "method": {"name": "rev-vdW-DF2", "program": "VASP 6.6.1", "in_general": "The crystal is relaxed with density functional theory in VASP, a plane-wave PAW code, using rev-vdW-DF2, a nonlocal van der Waals functional, with spin. DFT starts from a learned potential's guess (PET-MAD or PET-OMat) where that lies near the starting structure, and from the starting structure too where the guess goes far. A few collinear magnetic orders are tried wherever a moment survives, and the relaxation keeps the starting symmetry unless such an order lowers it. All this is at 0 K, for perfectly ordered crystals, without zero-point energy, spin–orbit coupling or a Hubbard U. VASP gives the energies, forces and stresses, and our own optimiser moves the atoms and the cell, with the stress corrected for the finite cutoff."}, "structure": {"cell": {"a": 3.346, "c": 12.147}, "sites": [["In", "2a", 0, 0, 0], ["Ga", "2c", "1/3", "2/3", 0.25], ["O", "2b", 0, 0, 0.25], ["O", "4f", "1/3", "2/3", 0.0872]], "relaxed_in": "rev-vdW-DF2", "starting_structure": "a measured one from the Crystallography Open Database", "before_relaxation": {"space_group": "P6_3/mmc", "cell": {"a": 3.31, "c": 12.039}, "sites": [["In", "2a", 0, 0, 0], ["Ga", "2c", "1/3", "2/3", 0.25], ["O", "2b", 0, 0, 0.25], ["O", "4f", "1/3", "2/3", 0.0861]]}}, "values": {"volume_Å3_per_atom": 11.78, "density_g_per_cm3": 6.56, "formation_energy_eV_per_atom": -1.838, "band_gap_eV": 1.42, "least_direct_gap_eV": 1.65, "magnetic_order": "none"}, "measured": ["Measured at an unlisted temperature: a = 3.310 Å and c = 12.039 Å (Shannon and Prewitt, Journal of Inorganic and Nuclear Chemistry 30, 1389, 1968; COD 4031807). The relaxed volume is 3.1% larger. In the measured cell, the relaxed fractional coordinates put every atom within 0.02 Å of its measured place."], "notes_on_the_results": {"notes": ["Relaxed InGaO₃: space group P6_3/mmc, 10 atoms in the primitive cell, 11.78 Å³ per atom, 6.56 g/cm³", "Neighbours: In has 6 O at 2.20 Å [InO₆ octahedron, angles 81 to 99°]. Ga has 5 O (3 at 1.93 and 2 at 1.98 Å) [GaO₅ trigonal bipyramid]. O1 has 3 Ga at 1.93 Å. O2 has 1 Ga at 1.98 Å and 3 In at 2.20 Å. The shortest In–In distance is 3.35 Å, Ga–Ga 3.35 Å and In–Ga 3.60 Å.", "Formation energy: −1.838 eV per atom, from tetragonal In (space group I4/mmm), α-Ga (space group Cmce) and O₂ molecules.", "Magnetism: no moments survive from a start with parallel spins.", "Band gap (rev-vdW-DF2): 1.42 eV, indirect, from a point near k = (0.25, 0, 0) to Γ. The least direct gap is 1.65 eV, at Γ. Here k is in the reciprocal axes of the conventional cell."]}, "run_times": {"this_calculation": ["VASP, rev-vdW-DF2 single point, 2 runs (10 atoms): 37 s (243 k-points) and 56 s (72 k-points, spin-polarised, light settings) on 16 vCPUs (AMD EPYC).", "The learned potential PET-OMat, finite-difference Hessian to precondition DFT's relaxation (10 atoms): 7 s on 4 vCPUs (Intel Xeon).", "VASP, rev-vdW-DF2 relaxation (10 atoms, 72 k-points, 3 steps): 71 s on 16 vCPUs (Intel Xeon).", "VASP, rev-vdW-DF2 single point with band energies (10 atoms, 98 k-points, bands at 71 k-points): 71 s on 16 vCPUs (Intel Xeon).", "Together these used 63 vCPU-minutes."]}}